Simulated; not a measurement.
{"formula": "CuMg14AlO16", "space_group": "Pmmm", "property": "Seebeck coefficient against doping and temperature", "of": {"carriers": "holes"}, "method": {"name": "Boltzmann equation at a constant relaxation time, on HSE06's bands with spin–orbit coupling, as our own script fitted them to its levels and r²SCAN's", "program": "The DFT code and BoltzTraP2 26.3.1", "known_error": "In our only tests with gaps over 1 eV in r²SCAN, on three oxides and TiCoSb, whose gaps reach 2.2 eV, it fell short of all 14 measured coefficients, typically by a third. Our checks add no k-points between the lines that a note describes, so a value can occasionally be off by several times what they show, above all where many bands cross near an edge, as in a supercell."}, "notes": ["But for a few atoms, the crystal's cell is nearly 16 copies of a smaller one. The smaller cell's bands and phonon branches are folded into this one's zone, so a gap may be direct, or a state or mode lie at Γ, only by that folding.", "Each mass is that of one parabolic band with as many holes and the same conductivity or Seebeck coefficient.", "While one sign of carrier conducts, the coefficient depends on how the relaxation time changes with energy, and not on its length. The second set of values has scattering in proportion to the density of states, which in doped crystals missed measurements by more, nearly always falling short, and sometimes had the wrong sign.", "The highest power factor is sought among the dopings of 10¹⁷ to 10²¹ per cm³ that give the coefficient the carriers' own sign, and leave the Fermi level within 0.5 eV of the gap.", "Doping only moves the Fermi level in the static crystal's bands, which is crude at 10²¹ per cm³. Phonon drag and polarons are left out, and whether the crystal can be so doped or so heated isn't calculated.", "The remaining notes are on the crystal's structure and ground state.", "r²SCAN binds monovalent Cu in oxides too weakly against divalent Cu and the metal, by about 0.1 eV for each Cu atom in our test against measurement. So it makes Cu₂O unstable against CuO and Cu, though the real one is stable.", "r²SCAN puts Cu's and Ag's filled d levels too high, so such a compound's gap is typically 0.8 to 1.5 eV too narrow, and can close."], "caution": "Some of these results are doubtful; see the notes after them.", "structure": {"cell": {"a": 4.176, "b": 8.404, "c": 8.468}, "sites": [["Cu", "1a", 0, 0, 0], ["Mg", "1e", 0, 0.5, 0], ["Mg", "1g", 0, 0.5, 0.5], ["Mg", "2o", 0.5, 0.2472, 0], ["Mg", "2p", 0.5, 0.2499, 0.5], ["Mg", "2s", 0.5, 0, 0.2447], ["Mg", "2t", 0.5, 0.5, 0.248], ["Mg", "4u", 0, 0.2477, 0.2453], ["Al", "1c", 0, 0, 0.5], ["O", "1b", 0.5, 0, 0], ["O", "1d", 0.5, 0, 0.5], ["O", "1f", 0.5, 0.5, 0], ["O", "1h", 0.5, 0.5, 0.5], ["O", "2m", 0, 0.262, 0], ["O", "2n", 0, 0.237, 0.5], ["O", "2q", 0, 0, 0.2844], ["O", "2r", 0, 0.5, 0.2558], ["O", "4v", 0.5, 0.2486, 0.2507]], "relaxed_in": "r²SCAN", "starting_structure": "a calculated one from the Materials Project"}, "values": {"net_doping_per_cm3": [1e+18, 1e+19, 1e+20, 1e+21], "seebeck_coefficient_microvolt_per_K": {"300 K": [681, 483, 283, 74], "600 K": [717, 518, 318, 108], "900 K": [735, 536, 337, 128]}, "seebeck_coefficient_with_scattering_by_density_of_states_microvolt_per_K": {"300 K": [721, 523, 324, 111], "600 K": [760, 562, 362, 147], "900 K": [777, 578, 378, 165]}, "seebeck_coefficient_by_axis_microvolt_per_K": {"a": {"300 K": [684, 485, 285, 75], "600 K": [718, 519, 320, 109], "900 K": [736, 537, 338, 128]}, "b": {"300 K": [592, 393, 189, null], "600 K": [null, null, null, null], "900 K": [null, null, null, null]}, "c": {"300 K": [null, null, null, null], "600 K": [null, null, null, null], "900 K": [null, null, null, null]}}, "conductivity_over_relaxation_time_1e18_per_ohm_m_s": {"300 K": [0.0092, 0.091, 0.91, 8.8], "600 K": [0.0089, 0.089, 0.89, 8.7], "900 K": [0.0087, 0.087, 0.87, 8.6]}, "conductivity_over_relaxation_time_by_axis_1e18_per_ohm_m_s": {"a": {"300 K": [0.027, 0.27, 2.7, 26], "600 K": [0.026, 0.26, 2.6, 26], "900 K": [0.026, 0.26, 2.6, 26]}, "b": {"300 K": [0.00069, 0.0069, 0.062, null], "600 K": [null, null, null, null], "900 K": [null, null, null, null]}, "c": {"300 K": [null, null, null, null], "600 K": [null, null, null, null], "900 K": [null, null, null, null]}}, "fermi_level_below_the_valence_band_top_eV": {"300 K": [-0.16, -0.1, -0.03, 0.07], "600 K": [-0.34, -0.22, -0.1, 0.07], "900 K": [-0.53, -0.36, -0.17, 0.06]}, "conductivity_mass_in_electron_masses": {"300 K": [3.1, 3.1, 3.1, 3.2], "600 K": [3.2, 3.2, 3.2, 3.2], "900 K": [3.2, 3.2, 3.2, 3.3]}, "seebeck_mass_in_electron_masses": {"300 K": [4.3, 4.3, 4.1, 2.6], "600 K": [2.8, 2.8, 2.7, 2.0], "900 K": [2.2, 2.2, 2.1, 1.6]}, "highest_power_factor_over_relaxation_time_1e10_W_per_m_K2_s": {"300 K": 9.3, "600 K": 13, "900 K": 16}, "doping_at_that_power_factor_per_cm3": {"300 K": 3e+20, "600 K": 4e+20, "900 K": 5e+20}, "seebeck_coefficient_at_that_power_factor_microvolt_per_K": {"300 K": 185, "600 K": 185, "900 K": 186}, "gap_of_these_bands_eV": 2.64}, "ground_state": {"method": "r²SCAN", "program": "dft", "energy_above_hull_meV_per_atom": 55, "magnetic_order": "none"}, "notes_on_the_results": {"notes": ["The bands are r²SCAN's, corrected by a fit to HSE06's own levels at 38 k-points. Near the edges the fit misses a point that is left out of it by about 1 meV, on average.", "The bands have a gap of 2.64 eV, against a gap of 1.23 eV in r²SCAN with spin–orbit coupling.", "Within 0.3 eV of their top, the valence bands have maxima at the zone-boundary point k = (0.5, 0, 0.5) (one valley). Here k is in the reciprocal axes of the conventional cell. Valleys with a barrier of under 15 meV between them count as one. Where two bands cross, the interpolation can make the crossing look like a valley.", "The sums count the calculated bands' states within 1.2 eV of the band edges, with BoltzTraP2's limit on the Fermi function's argument (fd._FD_XMAX) set to 60. For the second set, our script finds the mean squared velocity at each energy in bins of 0.005 meV, on up to eight randomly shifted k-meshes.", "BoltzTraP2 interpolated the bands from 387 k-points that symmetry leaves distinct, and misses further points near the edges by about 1 meV. The crystal's lattice planes lie up to 8.5 Å apart, so each k-point near a band edge was put on a line of 16 across the zone, at right angles to those planes. As a check, the sums were repeated with lines of half as many, and with a Fourier series that is smoother from one line to the next, each time with other random shifts. That changes the given tables of Seebeck coefficients and conductivities by 1% or less, with a coefficient's size taken as at least 86 μV/K and at most 500. The values along an axis are null wherever it conducts under 2% as well as the best, since the fit's errors of a few meV can exceed the bands' own dispersion along it.", "The values without an axis are for grains of all orientations side by side. It can conduct under 5% as well along b and along c as it does at best, so the coefficient there is of little use.", "The remaining notes are on the crystal's structure and ground state.", "Learned potentials relaxed some other structures of this formula and put them higher, and DFT didn't calculate them, so one may still be lower."]}, "run_times": {"this_property": ["r²SCAN+SOC single point with band energies, 6 runs (32 atoms, 32 k-points): from 20 s (bands at 8 k-points) to 45 s (bands at 44 k-points) on 16 vCPUs (AMD EPYC), summing to 3.3 min.", "Gaussian-process model of a hybrid's correction to the bands, 3 runs: 1 to 2 s each on 4 vCPUs (AMD EPYC), summing to 5 s.", "HSE06+SOC single point with band energies, 5 runs (32 atoms, 12 k-points, bands at 6 k-points, light settings): 61 to 74 s each on 32 vCPUs, summing to 5.5 min.", "r²SCAN+SOC single point with band energies, 4 runs (32 atoms, 32 k-points): from 41 s (bands at 59 k-points) to 2.1 min (bands at 60 k-points) on 16 vCPUs (Intel Xeon), summing to 5.4 min.", "BoltzTraP2, band interpolation and Boltzmann transport, 3 runs (32 atoms, 2 bands): from 5 s (387 irreducible k-points) to 6 s (252 irreducible k-points) on 4 vCPUs (AMD EPYC), summing to 16 s.", "BoltzTraP2, band interpolation and search for valleys (32 atoms, 2 bands, 156 irreducible k-points): 2 s on 4 vCPUs (AMD EPYC).", "Together these used 5.3 vCPU-hours."]}}